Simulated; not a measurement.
{"step": "Mo(CO)2* → Mo(CO)* + CO*", "covered_by": "CO*, 10 in the cell, or 8.9 a nm²", "face": "Mo(110)", "about": "Part of a network of reactions for the thermal atomic layer deposition of Mo on itself. The slab was cut from the crystal at rev-vdW-DF2's lattice (a = 3.149 Å), and is 6.7 Å thick, with its lowest 50% of atoms held. In rev-vdW-DF2's tests of this slab with Cl, CO and an adatom, a finer k-mesh than the energies' moved an energy of adsorption by up to 0.03 eV (1.5%), a wider cell (where the site was the same) by 0.02 eV (0.8%), and more held layers by 0.02 eV (0.9%), where the percentages are of those energies' mean size. ", "method": "Plane-wave PAW DFT in our DFT code. rev-vdW-DF2 made the structures and vibrations, from starts that learned potentials proposed, and r²SCAN+rVV10, optB88-vdW and RPBE are single points on those structures. optB88-vdW is close kin to rev-vdW-DF2, so their agreement shows little. RPBE has no dispersion, so it binds large fragments too weakly, to the slab and to each other. A star marks what is adsorbed. Energies are electronic, with no zero-point energy unless they say so. PET-MAD ran with D3 dispersion. The slab is Mo64, with its lowest 32 atoms held, in a cell of 1.12 nm² by 22.5 Å, with a dipole correction. Its k-mesh is 2×2 shifted for structures and 3×3 for energies, which are extrapolated from a Gaussian smearing of 0.2 eV. Each energy had a search for lower electronic states. rev-vdW-DF2's also tested for a magnet, and the other methods have spin only where it found one. In a bond or a structure the slab's atoms are marked (s) and the layer's (l), and z is from the slab's highest atom under the layer alone. Atoms count as bonded within 1.22 times the sum of their covalent radii plus 0.1 Å, and hollows of different stacking aren't told apart. Wavenumbers are with the slab held still, so by the reduced mass the stretch of a bond to one of its atoms is too low, by up to about half where that atom is much the lighter. The layer is held still too, so the stretch of a heavy atom's bond to one of its light atoms can be several times too low. The layer's copies are spectators, and whatever the equation names is added to them. Every structure has that same count, which stay whole on the slab but are arranged anew, and its energy is taken against the layer alone, as its own search arranged it, which needn't be the lowest way. What is added can squeeze the spectators into the rest of a small cell, which can cost more than on a wide face at this coverage. Only a metal atom that is added, bare or in a complex, may bond to spectators, and not if one of its ligands is their like. Any other bond to one counts as another species, and so as another step. Whether such a layer would form, or last at a process's temperature, isn't tested here. Each reactant and product is at its lowest found, in a cell of its own with the whole layer.", "the_layer_alone_in_rev-vdW-DF2": {"copies_by_their_bonds": {"C to 3 Mo": 6, "C to 1 Mo": 3, "C to 2 Mo": 1}}, "search": "The learned potential PET-MAD began 36 scans and 80 guesses with the bonds half made, tried tops in 64 further arrangements of the spectators, and refined the lowest.", "known_errors": ["Against 15 barriers of small molecules on Ru, Rh, Ir and NiAl, derived from measurements (three are those of functionals that match molecular beams, one of them RPBE), the mean absolute error was 0.41 eV (46% of the mean size) in rev-vdW-DF2, 0.50 (55%) in r²SCAN+rVV10, 0.35 (39%) in optB88-vdW and 0.16 (18%) in RPBE. On average rev-vdW-DF2 put the 7 from the gas 0.56 eV (77%) too low, the 5 splittings on the surface 0.29 eV (31%) too low and the 3 recombinations 0.28 eV (22%) too high. In rev-vdW-DF2, 29 differences between them of over 0.2 eV (0.87 on average) were 58% off, and 86% had the right sign. So rev-vdW-DF2 missed our pass mark (0.2 eV and 25%, with differences under 50% off and 85% right in sign). RPBE met it. Trends between faces are barely tested. No measured case had a halogen, a precursor or a large ligand, or was on Mo or a silicide.", "In all 26 whole reactions that were checked against tabulated enthalpies (of metal halides, carbonyls and RuO₄), all four methods put the way from the gaseous precursor to the film too far uphill, by a mean 1.6 to 1.9 eV a molecule (47% to 57% of the mean size). Their spread doesn't show this error, and how it's shared among the steps is unknown.", "That check is of clean faces. Among spectators only two values were checked, water's binding among O on Ru and CO's barrier to burning among O on Rh (with 0.44 of a layer, against the measured 0.5), and the mean absolute error was 0.18 eV (20% of the mean size) in rev-vdW-DF2, 0.33 (37%) in r²SCAN+rVV10, 0.18 (21%) in optB88-vdW and 0.27 (30%) in RPBE. These are too few for a pass.", "A lower arrangement may exist. A fragment that is no step's reactant has seldom had such a start.", "Of 161 random states and tops on covered faces, a search twice as long from another seed found one lower by over 0.1 eV for 29 (18%), by 1.12 eV at most, and only a higher one for 25. It found one for 1 of the 2 that had none.", "In 14 random cases with no spin in the narrower cells, VASP's r²SCAN+rVV10 gave the saddles' heights over their two ends within 0.008 eV of this program's on average (1.0% of their mean size), and 0.04 eV at worst."], "outcome": "Its barrier is unknown, which doesn't show that the step is slow. The search with the potential found no path from these reactants to these products. That may mean that the layer leaves it no room or reacts with it, or only that the search failed.", "notes": ["Mo(CO)* has no energy on this layer, as no state was found in which both stay whole, with no bond between them that would count as another species."], "doubts": ["Some of these results are doubtful; see the notes after them."], "notes_on_the_results": {"doubts": ["In rev-vdW-DF2 4 of 5 starts of Mo(CO)2* didn't stay as they were. The lowest of those bonded to a spectator, or changed or pushed off one, 0.09 eV below the given state, which may be short-lived."]}, "run_times": ["a search for a fragment's layers with the learned potential PET-MAD (104 atoms): 2,762 s on 16 vCPUs (AMD EPYC).", "anneals by molecular dynamics, and relaxations with a learned potential, and not DFT (84 atoms): 120 s on one shared H100.", "relaxations with a learned potential, and not DFT (84 atoms): 2 s on one shared H100.", "rev-vdW-DF2 relaxation of a slab in our DFT code, 4 runs (84 atoms): 141 to 297 s each on 16 vCPUs (AMD EPYC).", "rev-vdW-DF2 single point on a slab in our DFT code, with a search for lower electronic states (84 atoms): 256 s on 16 vCPUs (AMD EPYC).", "a search for a fragment's poses with the learned potential PET-MAD (69 atoms): 165 s on 16 vCPUs (AMD EPYC).", "a search for a step's saddles with the learned potential PET-MAD, 2 runs (69 to 89 atoms): 306 to 2,531 s each on 16 vCPUs (AMD EPYC, Intel Xeon).", "a search for a fragment's poses among spectators with the learned potential PET-MAD (89 atoms): 578 s on 16 vCPUs (AMD EPYC)."]}